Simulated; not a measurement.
{"formula": "Cs2KPa2O7", "space_group": "I4/mmm", "property": "optical response and colour of a metal", "method": {"name": "r²SCAN", "program": "dft", "known_error": "In our tests on 21 metals, its reflectance near 633 nm missed the measured one by 4 percentage points in the median, but by 19 to 28 in copper, TiN and AuAl₂, and in an earlier test by 38 in VN."}, "notes": ["The spectrum is that of independent particles, without local fields or spin–orbit coupling. The free electrons' damping isn't calculated, but taken as 0.1 eV. The transitions between bands are smeared by 0.1 eV, and their lifetimes, which would smooth peaks and dips, are left out.", "A reflectance is a flat surface's at normal incidence, and the colour is that of its mirror reflection in daylight. They and ε are means over polarisations. The film is free-standing and has that mean ε, and the sunlight is AM1.5G. The sphere is far smaller than the wavelength, and a value for a range is a mean over photon energy. The dip is the lowest clear local minimum from 390 to 750 nm, and its place is only rough.", "These are the figures of the magnetic order that is given, and can change much with that order. The plasma energy and colour can be far off if the moments are false. Correlation, which makes the electrons of a narrow f band heavier, is left out, so the real plasma energies are probably lower. r²SCAN misplaces the f levels of Pa, so the transitions from or to them are unreliable.", "The lowest plasmon is taken as the first energy at which ε₁ rises through zero with an ε₂ under 2, or under 5 if that zero is sharp. The strongest peak of energy loss can lie far higher.", "The remaining notes are on the crystal's structure and ground state.", "Few compounds of Pa have been made, so a missing competing phase is likelier than usual.", "Without a U, r²SCAN can turn an insulating oxide or halide with moments into a metal.", "r²SCAN can give a metal moments that are too large, or that the real one lacks, and can choose the wrong order."], "caution": "The crystal's structure or ground state is in some doubt; see the notes after the results.", "values": {"unscreened_plasma_energy_of_free_electrons_eV": 1.45, "least_unscreened_plasma_energy_over_polarisations_eV": 0.62, "polarisation_of_plasmon_and_onset": "across c", "lowest_plasmon_eV": 0.98, "interband_onset_eV": null, "width_of_clear_window_above_plasmon_eV": 3.36, "reflectance_percent": {"450 nm": 8, "550 nm": 8, "633 nm": 8, "650 nm": 8}, "permittivity_at_633_nm": {"ε1": 2.6, "ε2": 0.94}, "dip_in_reflectance": {"wavelength_nm": 500, "reflectance_percent": 6}, "interband_ε2": {"0.5 eV": 10, "0.75 eV": 7.2, "1 eV": 2.1, "1.25 eV": 0.87, "1.5 eV": 1.1, "2 eV": 0.89, "3 eV": 0.06, "5 eV": 2.5}, "colour_CIELAB": {"L*": 33, "a*": 2, "b*": 0, "C*": 2}, "sunlight_absorbed_by_an_opaque_piece_percent": 85, "daylight_through_a_10_nm_film_percent": 92, "width_of_hyperbolic_range_eV": 0.05, "absorption_of_a_small_sphere_in_water_um2_per_um3": {"400 to 700 nm": 3.3, "700 to 1350 nm": 8.0}, "mean_interband_ε2_from_800_to_2500_nm": 3.6}, "structure": {"cell": {"a": 4.404, "c": 23.776}, "sites": [["Cs", "4e", 0, 0, 0.1919], ["K", "2a", 0, 0, 0], ["Pa", "4e", 0, 0, 0.4089], ["O", "2b", 0, 0, 0.5], ["O", "4e", 0, 0, 0.324], ["O", "8g", 0, 0.5, 0.0888]], "relaxed_in": "r²SCAN", "starting_structure": "a calculated one from the Alexandria database"}, "ground_state": {"method": "r²SCAN", "program": "dft", "energy_above_hull_meV_per_atom": 34, "magnetic_order": "ferromagnetic", "kind_of_order_is_decided_in_this_method": false}, "notes_on_the_results": {"notes": ["The free electrons' plasma energy is 1.45 eV (1.7 across c and 0.6 along c). The plasmon is given for light polarised across c, where the crystal conducts best. With the transitions between bands, the lowest plasmon lies at 0.98 eV, where that polarisation's ε₁ rises through zero and ε₂, with the free electrons' part, is 0.77. By axis, the lowest plasmons are: 0.98 eV across c and none under 8 eV (a zero at 1.25 eV is too damped) along c.", "Up to 8 eV, the mean ε₂ of the transitions between bands has local peaks of 11 at 0.4 eV, 2.9 at 4.8 eV and 3.5 at 6.2 eV. For light polarised across c, the ε₂ of the transitions between bands is already over 1 at 0.3 eV, the lowest energy that is looked at, so no onset is given. But it falls under 1 higher up. Counting only energies below 5 eV, it stays there longest from 0.91 eV, and that stretch ends at 4.35 eV. It stays under 1 from the plasmon up to 4.35 eV, which is a clear window of 3.36 eV.", "Between 0.5 and 5 eV, a small sphere of it in water absorbs with its most prominent peak at 0.62 eV, where its cross-section for each volume is 22 μm² per μm³ and ε is −3.2 + 2.1i for the polarisation that absorbs most. The sphere's plasmon needs ε₁ near −3.5 and a small ε₂.", "From 0.3 eV, the lowest energy that is looked at, to 0.35 eV the crystal is hyperbolic: ε₁ is negative for one polarisation and positive for another, and in both larger in size than ε₂. The loss matters least at 0.30 eV, where ε is −25 + 11i across c and 29 + 18i along c. Its upper end is set by the positive ε₁, and just beyond it ε is 26 + 28i along c.", "The remaining notes are on the crystal's structure and ground state.", "The magnetic order is undecided, since no order with opposed spins was tried.", "The ground state's Fermi level lies about 0.5 eV below a gap of about 3.2 eV, with 1 hole between them for every 12 atoms.", "The moments vanish in a run with spin–orbit coupling, so the magnetic order that is given may exist only without it."]}, "run_times": {"this_property": ["r²SCAN single point with independent-particle optics (12 atoms, 512 k-points, 91 empty bands, k·p interpolation between the k-points, spin-polarised): 10 min on 16 vCPUs (AMD EPYC)."]}}